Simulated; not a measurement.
{"formula": "InAlN2", "space_group": "Pna2_1", "property": "point defect", "of": {"defect": "Mg on In's site"}, "method": {"name": "DD-RSH-CAM supercell at one k-point, with the atoms held where r²SCAN left them after a search in PBEsol, and corrected for its size", "program": "VASP 6.6.1, with our DFT code for the band gap and the permittivities, and pydefect 0.10.1 for the correction", "known_error": "Four deep acceptors' levels were 0.4 to 1.2 eV deeper than measured."}, "notes": ["Charges from +1 to −1 were calculated, in a supercell of 64 atoms whose images lie 10.3 Å apart. There, at one mean-value k-point, away from Γ, VASP relaxed eight defect structures with PBEsol, and then, with r²SCAN, the best at each charge that the defect held. A relaxation stops, often at its first step in the second functional, once it is predicted to gain under 4 meV more in the first or 8 meV in the second, and that gain is counted. One that runs out of steps may have up to 50 meV left. The size correction (after Kumagai and Oba) uses a static permittivity of 9.7 to 11.2 by axis.", "Only the nearest neighbours are listed, so longer bonds may be left out.", "The remaining notes are on the crystal's structure and ground state.", "The gap in r²SCAN is typically 20 to 30% too narrow, by our tests."], "values": {"host_band_gap_eV": 3.18, "stable_charges": [0, -1], "further_charges_may_be_stable": true, "transition_levels": [{"charges": "0/-1", "above_valence_band_eV": 0.96, "below_conduction_band_eV": 2.23}]}, "structure": {"cell": {"a": 5.714, "b": 6.646, "c": 5.359}, "sites": [["In", "4a", 0.0908, 0.1235, 0], ["Al", "4a", 0.0761, 0.6256, 0.0028], ["N", "4a", 0.0596, 0.6032, 0.3545], ["N", "4a", 0.1042, 0.147, 0.4061]], "relaxed_in": "r²SCAN", "starting_structure": "a calculated one from the Materials Project"}, "ground_state": {"method": "r²SCAN", "program": "our DFT code", "energy_above_hull_meV_per_atom": 14, "magnetic_order": "none"}, "notes_on_the_results": {"notes": ["VASP then ran DD-RSH-CAM on three of the defect's structures and on the perfect cell, with the atoms held. Those are the states that were stable in r²SCAN or might become so, and the hybrid hasn't tested any other charge. The valence-band top is the perfect cell's highest level, moved by r²SCAN's step from its k-point to the true top, and the gap of 3.2 eV is DD-RSH-CAM's by our DFT code. DD-RSH-CAM's share of exact exchange falls from 100% at short range to 18% at long range, which is the inverse of the crystal's electronic permittivity, and is half way between at 0.4 Å.", "As the Fermi level rises through the gap, the defect's charge goes from 0 to −1. (0/−1) lies 0.96 eV above the valence-band top and 2.23 eV below the conduction-band bottom. No positive state was found to be stable in the gap (but no starting structure put a second hole into the first one's distortion).", "Counting from the valence-band top, the study from r²SCAN's energies, in HSE06's gap of 2.8 eV, has (0/−1) at 0.64 eV. That puts (0/−1) 2.14 eV below HSE06's conduction-band bottom. That study's energy at a charge of 0 isn't plain r²SCAN's, whose self-interaction tends to spread a carrier. The trapped hole's energy is taken from its orbital, as calculated in the same structure without that carrier.", "At a charge of −1, it has 4 N at 2.09 to 2.13 Å, where In had 4 N at 2.15 to 2.18 Å. At a charge of 0, with one unpaired electron and 64% of the atoms' spin on one N, it has 4 N at 2.05 to 2.33 Å, where In had 4 N at 2.15 to 2.18 Å.", "With self-interaction taken out, the study in r²SCAN traps a hole 0.64 eV from the valence-band top, at a charge of 0. Methods can differ by half an eV or more on such a carrier, even on one structure."]}, "run_times": {"this_property": ["Our DFT code, r²SCAN DFPT permittivity and Born charges with their ground state (16 atoms, 72 k-points, further k-points of its own for the field's response): 30 s on 16 vCPUs (AMD EPYC).", "Our DFT code, RPA@r²SCAN dielectric matrix at one q-point with its ground state (16 atoms, 2 k-points, 849 empty bands, 150 eV screening cutoff): 7 s on 16 vCPUs (AMD EPYC).", "Our DFT code, DD-RSH-CAM single point (16 atoms, 54 k-points): 83 s on 16 vCPUs (Intel Xeon).", "Our DFT code, DD-RSH-CAM's screened stand-in single point with band energies (16 atoms, 54 k-points, bands at 2 k-points): 67 s on 16 vCPUs (AMD EPYC).", "Our DFT code, r²SCAN single point (16 atoms, 48 k-points): 12 s on 4 vCPUs (Intel Xeon 6975P-C).", "Our DFT code, HSE06 single point with band energies (16 atoms, 54 k-points, bands at 2 k-points): 54 s on 16 vCPUs (AMD EPYC).", "Our DFT code, r²SCAN single point with band energies (16 atoms, 108 k-points, bands at 4 k-points): 10 s on 4 vCPUs (AMD EPYC 9R45).", "Our DFT code, r²SCAN DFPT Γ-point phonons, permittivity and Born charges with their ground state (16 atoms, 72 k-points, further k-points of its own for the field's response): 5 s on one H100 GPU.", "pydefect, finite-size charge corrections, 12 runs: 2 to 3 s each on 4 vCPUs, summing to 25 s.", "Its runs, timed or not, include those on the perfect crystal, and the semilocal search for the defect's structures."]}}